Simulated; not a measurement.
{"formula": "BiPdSe", "space_group": "P2_13", "property": "electron–phonon coupling and superconductivity", "method": {"name": "Harmonic phonons and their coupling to the electrons by linear response in r²SCAN, without spin–orbit coupling, and then the isotropic Eliashberg equations, with an assumed μ* of 0.13, the conventional value (arXiv:cond-mat/9604124), which we take at the phonons' root mean square energy", "program": "dft", "known_error": "In our tests on 39 superconductors it gave 0.3 to 5.5 times the measured transition temperature, and typically 1.3 times, on 20 its λ was typically 1.5 times the value inferred from experiment, and a few metals that hardly superconduct, or don't, got transitions of up to 12 K."}, "notes": ["The mesh of phonons stands for a supercell 11 Å wide. The electrons' smearing of 0.4 eV, with which the phonons were calculated, can hide a weak charge-density wave. For the sums over the Fermi surface, the phonons and their coupling were interpolated onto a much denser mesh.", "Spin–orbit coupling is left out, which may matter with Bi.", "A transition temperature of zero means that none was found down to 0.1 K.", "Our own script gets the gap at 0 K, which is Δ and not 2Δ, from the isotropic transition by Mitrović's fit, the coherence length from that gap, and the penetration depth from λ and the plasma energy, as means over directions for a crystal without defects."], "caution": "Some of these results are doubtful; see the notes after them.", "structure": {"cell": {"a": 6.497}, "sites": [["Bi", "4a", 0.3719, 0.3719, 0.3719], ["Pd", "4a", 0.0105, 0.0105, 0.0105], ["Se", "4a", 0.6184, 0.6184, 0.6184]], "relaxed_in": "r²SCAN", "starting_structure": "a calculated one from the Materials Project"}, "values": {"electron_phonon_coupling_lambda": 0.4, "lambda_by_the_element_that_moves": {"Bi": 0.14, "Pd": 0.12, "Se": 0.13}, "three_lowest_branches_share_of_lambda_percent": 10, "most_strongly_coupled_share_of_the_zone_that_gives_half_of_lambda_percent": 45, "superconducting_temperature_K": 0.21, "superconducting_temperature_at_other_mu_star_K": {"0.10": 0.51, "0.16": 0}, "superconducting_temperature_anisotropic_K": 0.23, "superconducting_temperature_by_mcmillans_formula_K": 0.25, "superconducting_temperature_by_allen_and_dynes_formula_K": 0.25, "superconducting_gap_meV": 0.032, "london_penetration_depth_nm": 82, "coherence_length_nm": 1800, "sommerfeld_coefficient_with_phonon_enhancement_mJ_per_K2_per_mol_of_formula_units": 4.9, "states_of_both_spins_at_fermi_level_per_eV_per_atom": 0.49, "plasma_energy_eV": 2.9, "root_mean_square_fermi_speed_1e6_m_per_s": 0.38, "coupling_weighted_logarithmic_mean_phonon_energy_meV": 12, "coupling_weighted_root_mean_square_phonon_energy_meV": 15, "lambda_times_mean_square_phonon_energy_meV2": 86, "phonon_energy_below_which_half_of_lambda_lies_meV": 14, "highest_phonon_energy_meV": 21}, "measured": ["Measured: superconducting temperature 1 K."], "ground_state": {"method": "r²SCAN", "program": "dft", "energy_above_hull_meV_per_atom": 0, "magnetic_order": "none"}, "notes_on_the_results": {"notes": ["The density of states is averaged over much less than 0.1 eV, and a mean over that range differs from it.", "The anisotropic transition temperature is from equations that let the gap vary over the Fermi surface, and follow the density of states away from the Fermi level. At a quarter of that temperature, the middle 90% of the states at the Fermi level have gaps of 0.026 to 0.041 meV, a spread of 46% of their mean. With a transition under 1 K, that spread is unsure, and isn't among the values.", "With an eighth of the points on the mesh for the Fermi surface, λ comes out 17% lower, and the transition 0.2 K lower. That is usually mostly the coarser mesh's own error, and no error bar. The full mesh's density of states is within 3% of the converged one. The phonons' own mesh wasn't refined. At q = (0.5, 0, 0) and q = (0.5, 0.5, 0.5) in the reciprocal axes of the cell that is given, where a distortion would double the primitive cell, the phonons are merely interpolated, so an instability there could be missed."]}, "run_times": {"this_property": ["r²SCAN single point, 2 runs (12 atoms): 13 s (32 k-points) and 56 s (432 k-points) on 4 vCPUs (Intel Xeon).", "r²SCAN relaxation (12 atoms, 128 k-points, 2 steps): 29 s on 4 vCPUs (Intel Xeon).", "r²SCAN DFPT electron–phonon coupling with its ground state, Boltzmann resistivity and Eliashberg equations (12 atoms, 108 k-points, 4-point q-mesh, 2,048-point fine k- and q-mesh): 11 min on 60 vCPUs (AMD EPYC).", "Together these used 11 vCPU-hours."]}}